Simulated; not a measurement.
{"film": "Rh", "face": "Rh(211)", "precursor": "Rh(acac)(cod)", "co_reactants": ["O2"], "abbreviations": {"Hacac": "acetylacetone (enol), C5H8O2", "acac": "acetylacetonate, C5H7O2", "cod": "1,5-cyclooctadiene, C8H12"}, "about": "A calculated cycle of thermal atomic layer deposition (ALD), in growth on one face of the film itself, so it says nothing of nucleation on another material. Its values are calculated, and use a measurement only where they say so. The precursor and the process may never have been tried, and volatility wasn't calculated. * marks an adsorbed species, (g) a gas and (s) a solid. Formulas show which atoms are joined, and no multiple bonds.", "caveat": "In rev-vdW-DF2's tests of this slab with Cl, CO and an adatom, a finer k-mesh than the energies' moved an energy of adsorption by up to 0.02 eV (1.3%), a wider cell (where the site was the same) by 0.006 eV (0.4%), and more held layers by 0.03 eV (1.7%), where the percentages are of those energies' mean size. The clean slab has no moment in rev-vdW-DF2, but r²SCAN+rVV10 has a magnetic state that is 2 meV an atom lower, which isn't used.", "series": ["Thermal ALD on Rh(211) with O2, in which the metal's precursor changes", "Thermal ALD on Rh(211) from Rh(acac)(cod), in which the co-reactant changes", "Thermal ALD from Rh(acac)(cod) and O2, in which the film or its face changes"], "conditions": "Rh(acac)(cod) at 10 Pa for 2 s, then O2 at 100 Pa for 10 s, each followed by 5 s in vacuum.", "method": {"slab": "The slab was cut from the crystal at rev-vdW-DF2's lattice (a = 3.811 Å), and is 8.4 Å thick, with its lowest 50% of atoms held. It has (111) terraces three atoms wide, between (100) steps.", "dft": "Plane-wave PAW DFT in our DFT code. Each adsorbed fragment and each step was calculated alone on a slab about 11 to 14 Å wide. Learned potentials proposed poses and paths, and rev-vdW-DF2 gave the structures and the adsorbates' harmonic vibrations. r²SCAN+rVV10, optB88-vdW and RPBE are single points on those. optB88-vdW is close kin to rev-vdW-DF2, so their agreement shows little. RPBE has no dispersion, and can leave a molecule unbound on those structures, which acts as a false barrier to its landing, so its kinetics means little for bulky precursors.", "network": "The steps were listed by rule: the loss of each ligand, the scissions of small fragments, chosen transfers of H and of ligands, and the ways to volatile products. A step outside that list may be faster. A metal complex or silane that any of our cycles doses is taken only in the pose in which it lands, even where a step makes it on the face. Some have a form that is lower by 0.2 to about 2 eV, so such a step can be far too slow. A larger ligand breaks down only by the one or two routes that a rough search with the learned potential PET-MAD found easiest, and takes H in one order. That choice matters: for one Ru precursor, adding other cycles' carbon fragments cut the growth 7 to 600 times, and the precursor's own deposition thousands of times.", "rates": "Harmonic transition-state theory, on the adsorbates' own modes less a saddle's lowest, with those under 50 cm⁻¹ raised to that, and ideal gases with their full entropy. There's no tunnelling, and equivalent paths count once. Diffusion and a molecule's landing in its adsorbed state are assumed to have no barrier. An atom joins or leaves a solid, with no barrier, as a bare adatom. On a flat face a lone one usually lies well above the solid, so the last ligand may leave more easily at a real step or island. A metal atom can also do so with one of the face's O, as at a kink, and in a further run with one halogen. Either can give etching, which may or may not be real. Where DFT's layers of a compound film's own elements, or of Al or Zn, gather into islands, atoms also pass straight between those and the solids, which can speed etching as well as growth, though a step's values are a lone adatom's. Other atoms first have to leave theirs.", "simulation": "Our own mean-field rate equations, with 15 sites a nm² and nothing fitted to measurements, ran from the clean face for up to 100 cycles. Residues can go on building up for thousands, so even a growth that isn't marked as still changing may later fall, or stop. By-products never return, one with a metal, Si or B but no C or H leaves no faster than its vapour pressure in that functional allows (where it isn't also a reactant, and the calculated solids and 100 Pa of O2 can make it up; RPBE's is often many powers of ten above the others', and can give false etching), and the face keeps its structure. In a cycle, residues stay on top and block the face, and a solid that their chemical potentials favour is only noted. The precursor was also run by itself, on the steps that all its cycles on this face share, and once more with its metal's carbides, nitrides, oxides and phosphides free to grow and one atomic layer of the film within reach. Any carbon of its own can also become graphite, with no barrier, in a third such run, and in no other. In those three its own O, and its N except on a nitride, are crowded as its other fragments are. No other solid has a surface of its own, so the model can miss the growth of an oxide that ends a real window. The cycles ended sooner only where they repeated exactly, or were very slow to integrate. Any others are marked as still changing if their deposit varied by over 5% plus 0.005 atoms a nm² in the last 30, unless they swing. A swing's mean can depend on the time steps. Bare foreign adatoms that are under 1e-20 a site name no solid, unless the face also holds islands of them, or bare carbon chains.", "crowding": "A fragment's binding weakens as in DFT's layers of it, or of one with the same two or more atoms other than H, and steeply beyond the densest, which a small cell can make too sharp for a large ligand. Any other, and NH3, is raised by the layer's spreading pressure times its van der Waals footprint, and if it's volatile by at most its binding. Any attraction in DFT's layers is left out, unless single atoms gather into islands. A gas with a calculated vapour pressure counts as volatile above 1e-4 Pa, a sharp switch that can itself start or stop the growth. Only this cycle's own layers lend their curves, so another cycle on this face may crowd the same fragment differently. A molecule that may lie on top of the layer takes almost no room, so one that evaporates slowly can pile up past a layer. A metal complex's saddle is raised as its reactants are, and any other by the mean of its two sides. There are no hydrogen bonds between unlike species, so NH3 and H2O are hindered too much. In 5678 of our rev-vdW-DF2 calculations of a fragment or a saddle in a layer of another, made after this rule was chosen, the mean rise was 0.52 eV, and 0.80 eV by this rule, whose mean error was 0.50 eV (77% of the rises' mean size). 40% of those layers were of O, CO, Cl or F, and 75% on pure metals. A full layer can jam, since a step's products need their whole size in it, which can give a false lack of growth. Growth can be very sensitive to those sizes: making one residue 7% smaller cut one cycle's a hundredfold, and giving fragments that differ only in H their own sizes, in place of one, moved some onsets by over 200 K, in several functionals alike. The model also assumes that H crowds only H, that bare metal atoms crowd only each other, that a co-reactant's own O, N, halogen, Si, B, Al or Zn species crowd only each other (but for O beside a halide or oxide precursor), and that all the rest crowd each other. In DFT's layers those groups do crowd each other. The assumption stands in for a real layer's defects and for reactions on top of it, so the groups' amounts can add up to more than a real face holds. One further run has a single group. Where a layer was calculated in two cells, and its lone fragment binds more strongly in the wider one than in the narrower, that gain is left out, as is any smaller repulsion."}, "checks_against_measurements": ["This model missed our pass mark against published processes (70% of each outcome right, and temperatures within 50 K, better than guessing their median and 75% in order). So did an earlier version, whose cases guided its changes. It ran at its own doses, on flat faces, and is fitted to no case, but wasn't built blind to any. Growth counted, self-limited or not, at any temperature that the paper tried, unless one foreign solid stayed favoured. The figures are rev-vdW-DF2's. Its new cases are too few for a pass. Of 6 processes that grew the metal, it grew it in 3, but all of those are just old cases with one more dose. In 6 that grew an oxide or a nitride, it grew no metal, but nothing else either. For 7 precursors, its temperatures of decomposition were a mean 219 K from the published ones (42% of the absolute temperature; +162 K with its sign), or 120 K (23%; +40 K) if their carbon can become graphite, against 85 K for guessing their median. Many of the published ones are only upper bounds, and one is disputed. On the old cases, which are no test of the changes, it grew the metal in 19 of the 24 that did (RPBE in 4, and rev-vdW-DF2 in 2 if every adsorbate crowds every other), and wrongly in 3 of the 11 that didn't. It was off by 78 K (16%; +58 K) in 18 lowest reported temperatures of growth, against 47 K for guessing, and by 267 K (50%; +255 K) in 8 of decomposition, or 126 K (24%; +37 K) with graphite, against 86 K. Temperatures outside 50 to 650 °C count as those ends, and without graphite 9 of the 15 precursors didn't decompose below 650 °C. Most of the processes that grew the metal burn the ligands of Ru, Rh or Ir, and none confirms the model's growth from a chloride, or of a silicide or an aluminide.", "Against the tabulated enthalpies of 26 whole reactions of 12 precursors (halides, carbonyls and RuO₄), for each molecule of precursor, the mean absolute error was 1.57 eV (47% of the mean size) in rev-vdW-DF2, 1.59 (47%) in r²SCAN+rVV10, 1.94 (57%) in optB88-vdW and 1.76 (52%) in RPBE. Every one was too far uphill in every method, so the methods' spread doesn't show this error. VASP repeated three of them in all but RPBE, and was a further 0.05 to 0.36 eV uphill (2% to 13% of the error). In rev-vdW-DF2, 93 differences between them of over 0.3 eV (5.1 on average) were 15% off, and 95% had the right sign. So rev-vdW-DF2 missed our pass mark (0.5 eV and 15%). For 3 that burn two precursors' ligands, the mean absolute error was 5.53 eV (8.9% of the mean size) in rev-vdW-DF2, 4.46 (7.1%) in r²SCAN+rVV10, 5.67 (9.1%) in optB88-vdW and 4.88 (7.8%) in RPBE. So rev-vdW-DF2 missed our pass mark (the same).", "Against 15 barriers of small molecules on Ru, Rh, Ir and NiAl, derived from measurements (three are those of functionals that match molecular beams, one of them RPBE), the mean absolute error was 0.41 eV (46% of the mean size) in rev-vdW-DF2, 0.50 (55%) in r²SCAN+rVV10, 0.35 (39%) in optB88-vdW and 0.16 (18%) in RPBE. On average rev-vdW-DF2 put the 7 from the gas 0.56 eV (77%) too low, the 5 splittings on the surface 0.29 eV (31%) too low and the 3 recombinations 0.28 eV (22%) too high. In rev-vdW-DF2, 29 differences between them of over 0.2 eV (0.87 on average) were 58% off, and 86% had the right sign. So rev-vdW-DF2 missed our pass mark (0.2 eV and 25%, with differences under 50% off and 85% right in sign). RPBE met it. Trends between faces are barely tested. No measured case had a halogen, a precursor or a large ligand, or was on Mo or a silicide.", "Against 9 binding energies of H, O and small molecules on Ru, Rh and Ir, derived from measurements, the mean absolute error was 0.33 eV (29% of the mean size) in rev-vdW-DF2, 0.49 (43%) in r²SCAN+rVV10, 0.33 (29%) in optB88-vdW and 0.29 (25%) in RPBE. In rev-vdW-DF2, all of them were too strong. RPBE's error is mostly that of NH₃ and two alkanes, which it binds too weakly or not at all. In rev-vdW-DF2, 7 differences between them of over 0.2 eV (0.61 on average) were 25% off, and 100% had the right sign. So rev-vdW-DF2 missed our pass mark (0.2 eV and 25%, with differences under 50% off and 85% right in sign). Trends between faces are barely tested. No measured case had a halogen, a precursor or a large ligand, or was on Mo or a compound."], "this_network": {"fragments": 151, "steps": {"with a saddle": 262, "with no saddle on their lowest proposed path": 1, "with an estimated top": 3}, "layers": 12}, "how_steps_are_given": "Each functional's list is the reaction energy and the barrier (electronic, in eV), and log10 of the rate constant per second at 200, 300 and 400 °C. All are for the bare face, and count from reactants that lie apart, so crowding changes them. A rate is the constant times each reactant's coverage, and a landing's is for one site at its dose's pressure. The bonds and the prefactor are rev-vdW-DF2's, and the prefactor goes with the electronic barrier at 300 °C. The lists of fastest steps rank only scissions, chosen transfers and desorption, and not additions or most other reverse steps, which may be faster.", "cycle": {"simulation": "rev-vdW-DF2's at 300 °C", "outcome": "self-limited growth", "its last cycle's balance for each Rh atom, to two figures, without traces but with side reactions, which an endless supply of gas can make huge": "Rh(acac)(cod)(g) + 14 O2(g) → Rh(s) + 9.5 CO2(g) + 3.5 CO(g) + 2.4 H2(g) + 7.1 H2O(g)", "route": "One closed route along that cycle's net flows, for one unit of Rh. Others run beside it, so its net reaction needn't be the balance.", "net": {"reaction": "Rh(acac)(cod)(g) + 67/4 O2(g) → Rh(s) + 13 CO2(g) + 19/2 H2O(g)", "electronic energy, and free energy at 200, 300 and 400 °C with each gas at 1 bar, in eV": {"rev-vdW-DF2": [-69.01, -71.84, -72.49, -73.14], "r²SCAN+rVV10": [-68.15, -70.98, -71.63, -72.29], "optB88-vdW": [-68.89, -71.72, -72.37, -73.03], "RPBE": [-68.51, -71.33, -71.98, -72.64]}, "agreement": "The functionals agree on the sign at 300 °C, where they differ by up to 0.86 eV, or 1% of its mean size.", "by_other_methods": {"about": "Enthalpy at 298 K, partly from measurement. The gases and the solid's free atoms are in each method, in Gaussians, with rev-vdW-DF2's vibrations. The atoms condense by their elements' measured enthalpies of sublimation (CRC Handbook, 2000), and a compound forms from its elements in rev-vdW-DF2. It has no spin–orbit coupling, whose lowering of a heavy atom would put deposition further downhill. No rate or simulation uses it. Against the tabulated enthalpies of 12 reductions of gaseous halides and oxides by H₂, the mean absolute error was 0.46 eV (20% of the mean size) in ωB97M-V, 0.55 (23%) in ωB97M(2) and 0.35 (15%) in CCSD(T). So ωB97M-V missed our pass mark (0.5 eV and 15%). On the 26 reactions by which the slabs' methods were checked, the mean absolute error was 0.72 eV (21% of the mean size) in ωB97M-V, 0.85 (25%) in ωB97M(2) and 0.32 (9.4%) in CCSD(T). On the 3 that burn ligands, the mean absolute error was 1.68 eV (2.7% of the mean size) in ωB97M-V, 1.68 (2.7%) in ωB97M(2) and 0.32 (2.1%) in CCSD(T) (on the 1 that gave a value). No scored case had Rh or Ir.", "enthalpy_at_25_°C_eV": {"CCSD(T)": -73.64, "ωB97M-V": -72.55, "ωB97M(2)": -72.42}}}, "doses": [{"dose": "Rh(acac)(cod)", "sum": "Rh(acac)(cod)(g) + 19/2 O* → Rh(s) + 2 CCHCHC* + 2 CO2(g) + 15/2 H2O(g) + 3 C*", "steps": [{"step": "Rh(acac)(cod)(g) → Rh(acac)(cod)*", "rev-vdW-DF2": [-3.51, 0.0, 3.7, 3.6, 3.6], "r²SCAN+rVV10": [-4.26, 0.0, 3.7, 3.6, 3.6], "optB88-vdW": [-3.45, 0.0, 3.7, 3.6, 3.6], "RPBE": [-0.16, 0.0, -0.2, -0.6, -0.8]}, {"step": "Rh(acac)(cod)* → Rh(cyclo[CCH2CH2CHCHCH2CH2CH])(acac)* + H*", "rev-vdW-DF2": [-0.44, 0.27, 11.4, 11.8, 12.0], "r²SCAN+rVV10": [-0.45, 0.3, 11.1, 11.5, 11.8], "optB88-vdW": [-0.32, 0.26, 11.4, 11.8, 12.1], "RPBE": [-0.3, 0.28, 11.3, 11.7, 12.0], "bonds_at_the_saddle": "C–H 1.59 Å", "log10_prefactor": 14.1}, {"step": "Rh(cyclo[CCH2CH2CHCHCH2CH2CH])(acac)* → Rh(acac)* + cyclo[CCH2CH2CHCHCH2CH2CH]*", "rev-vdW-DF2": [-0.37, 0.07, 11.8, 11.9, 12.0], "r²SCAN+rVV10": [-0.42, 0.08, 11.7, 11.9, 12.0], "optB88-vdW": [-0.36, 0.06, 11.9, 12.1, 12.1], "RPBE": [-0.62, 0.04, 12.2, 12.3, 12.3], "bonds_at_the_saddle": "Rh–C 2.47 Å", "log10_prefactor": 12.6}, {"step": "cyclo[CCH2CH2CHCHCH2CH2CH]* → cyclo[CCH2CH2CHCHCHCH2CH]* + H*", "rev-vdW-DF2": [-0.31, 0.43, 9.3, 10.0, 10.4], "r²SCAN+rVV10": [-0.32, 0.47, 9.0, 9.7, 10.2], "optB88-vdW": [-0.29, 0.49, 8.8, 9.5, 10.0], "RPBE": [-0.15, 0.58, 7.8, 8.7, 9.3], "bonds_at_the_saddle": "C–H 1.46 Å", "log10_prefactor": 13.8}, {"step": "cyclo[CCH2CH2CHCHCHCH2CH]* → cyclo[CCCH2CH2CHCHCHCH2]* + H*", "rev-vdW-DF2": [-0.58, 0.37, 10.1, 10.6, 11.0], "r²SCAN+rVV10": [-0.76, 0.28, 11.1, 11.4, 11.7], "optB88-vdW": [-0.51, 0.46, 9.1, 9.8, 10.3], "RPBE": [-0.33, 0.65, 7.1, 8.2, 8.9], "bonds_at_the_saddle": "C–H 1.50 Å", "log10_prefactor": 13.9}, {"step": "cyclo[CCCH2CH2CHCHCHCH2]* → cyclo[CCCH2CH2CCHCHCH2]* + H*", "rev-vdW-DF2": [0.28, 0.83, 6.3, 7.5, 8.3], "r²SCAN+rVV10": [0.26, 0.84, 6.2, 7.5, 8.3], "optB88-vdW": [0.42, 0.99, 4.6, 6.1, 7.2], "RPBE": [0.66, 1.23, 2.1, 4.0, 5.4], "bonds_at_the_saddle": "C–H 1.62 Å", "log10_prefactor": 14.8}, {"step": "cyclo[CCCH2CH2CCHCHCH2]* → cyclo[CCCH2CHCCHCHCH2]* + H*", "rev-vdW-DF2": [-0.13, 0.61, 7.7, 8.7, 9.3], "r²SCAN+rVV10": [-0.19, 0.63, 7.5, 8.5, 9.2], "optB88-vdW": [-0.06, 0.69, 6.9, 8.0, 8.8], "RPBE": [-0.01, 0.71, 6.7, 7.8, 8.6], "bonds_at_the_saddle": "C–H 1.59 Å", "log10_prefactor": 14.1}, {"step": "cyclo[CCCH2CHCCHCHCH2]* → cyclo[CCCH2CHCCCHCH2]* + H*", "rev-vdW-DF2": [-0.33, 0.27, 10.9, 11.3, 11.6], "r²SCAN+rVV10": [-0.38, 0.26, 11.0, 11.4, 11.6], "optB88-vdW": [-0.3, 0.31, 10.5, 11.0, 11.3], "RPBE": [-0.32, 0.29, 10.7, 11.1, 11.4], "bonds_at_the_saddle": "C–H 1.58 Å", "log10_prefactor": 13.7}, {"step": "cyclo[CCCH2CHCCCHCH2]* → CCHCH2CCCH2CHC*", "rev-vdW-DF2": [-0.37, 0.92, 4.0, 5.6, 6.8], "r²SCAN+rVV10": [-0.47, 0.91, 4.1, 5.7, 6.9], "optB88-vdW": [-0.29, 0.95, 3.6, 5.4, 6.6], "RPBE": [-0.28, 0.92, 3.9, 5.6, 6.8], "bonds_at_the_saddle": "C–C 1.94 Å", "log10_prefactor": 13.7}, {"step": "CCHCH2CCCH2CHC* → CCHCH2CCCHCHC* + H*", "rev-vdW-DF2": [-0.51, 0.56, 8.4, 9.3, 9.9], "r²SCAN+rVV10": [-0.62, 0.53, 8.8, 9.6, 10.1], "optB88-vdW": [-0.47, 0.63, 7.6, 8.6, 9.3], "RPBE": [-0.52, 0.56, 8.4, 9.3, 9.9], "bonds_at_the_saddle": "C–H 1.52 Å", "log10_prefactor": 14.2}, {"step": "CCHCH2CCCHCHC* → CCH2CHC* + CCHCHC*", "rev-vdW-DF2": [-0.07, 1.6, -3.7, -0.7, 1.4], "r²SCAN+rVV10": [-0.24, 1.55, -3.2, -0.3, 1.7], "optB88-vdW": [0.0, 1.69, -4.6, -1.5, 0.7], "RPBE": [-0.09, 1.65, -4.2, -1.1, 1.0], "bonds_at_the_saddle": "C–C 1.97 Å", "log10_prefactor": 13.4}, {"step": "CCH2CHC* → CCHCHC* + H*", "rev-vdW-DF2": [-0.33, 0.63, 8.0, 8.9, 9.6], "r²SCAN+rVV10": [-0.41, 0.62, 8.1, 9.0, 9.6], "optB88-vdW": [-0.25, 0.74, 6.9, 8.0, 8.7], "RPBE": [-0.19, 0.75, 6.7, 7.8, 8.6], "bonds_at_the_saddle": "C–H 1.41 Å", "log10_prefactor": 14.4}, {"step": "Rh(acac)* + O* → RhO(acac)*", "rev-vdW-DF2": [0.03, 0.51, 7.8, 8.8, 9.5], "r²SCAN+rVV10": [-0.02, 0.52, 7.7, 8.7, 9.4], "optB88-vdW": [0.03, 0.47, 8.3, 9.1, 9.8], "RPBE": [0.2, 0.55, 7.5, 8.5, 9.2], "bonds_at_the_saddle": "Rh–O 2.85 Å", "log10_prefactor": 13.3}, {"step": "RhO(acac)* → RhO* + acac*", "rev-vdW-DF2": [-0.18, 0.3, 8.7, 9.3, 9.7], "r²SCAN+rVV10": [-0.17, 0.31, 8.7, 9.2, 9.6], "optB88-vdW": [-0.16, 0.31, 8.6, 9.2, 9.6], "RPBE": [-0.34, 0.32, 8.6, 9.1, 9.6], "bonds_at_the_saddle": "Rh–O 2.98 Å", "log10_prefactor": 11.9}, {"step": "acac* → CH3C(O)CHC(CH2)O* + H*", "rev-vdW-DF2": [-0.22, 0.56, 7.7, 8.5, 9.0], "r²SCAN+rVV10": [-0.31, 0.52, 8.1, 8.8, 9.3], "optB88-vdW": [-0.15, 0.68, 6.4, 7.4, 8.2], "RPBE": [0.04, 0.82, 4.9, 6.2, 7.1], "bonds_at_the_saddle": "C–H 1.45 Å", "log10_prefactor": 13.4}, {"step": "CH3C(O)CHC(CH2)O* → CH2C(O)CHC(CH2)O* + H*", "rev-vdW-DF2": [-0.23, 0.53, 8.3, 9.0, 9.6], "r²SCAN+rVV10": [-0.37, 0.48, 8.8, 9.4, 9.9], "optB88-vdW": [-0.19, 0.59, 7.7, 8.5, 9.2], "RPBE": [0.18, 0.84, 5.0, 6.4, 7.3], "bonds_at_the_saddle": "C–H 1.42 Å", "log10_prefactor": 13.7}, {"step": "CH2C(O)CHC(CH2)O* → CH2C(O)CHC(CH)O* + H*", "rev-vdW-DF2": [-0.08, 0.58, 8.1, 9.0, 9.6], "r²SCAN+rVV10": [-0.18, 0.55, 8.4, 9.3, 9.8], "optB88-vdW": [0.03, 0.69, 6.9, 8.0, 8.8], "RPBE": [0.11, 0.78, 6.0, 7.3, 8.1], "bonds_at_the_saddle": "C–H 1.61 Å", "log10_prefactor": 14.1}, {"step": "CH2C(O)CHC(CH)O* → CH2C(O)CHC(C)O* + H*", "rev-vdW-DF2": [-0.25, 0.59, 8.3, 9.2, 9.8], "r²SCAN+rVV10": [-0.29, 0.62, 8.0, 9.0, 9.6], "optB88-vdW": [-0.18, 0.69, 7.2, 8.3, 9.1], "RPBE": [-0.32, 0.57, 8.6, 9.4, 10.0], "bonds_at_the_saddle": "C–H 1.46 Å", "log10_prefactor": 14.4}, {"step": "CH2C(O)CHC(C)O* → CHC(O)CHC(C)O* + H*", "rev-vdW-DF2": [0.17, 0.86, 5.3, 6.6, 7.6], "r²SCAN+rVV10": [0.09, 0.85, 5.4, 6.7, 7.7], "optB88-vdW": [0.29, 0.99, 4.0, 5.6, 6.7], "RPBE": [0.39, 1.09, 2.9, 4.7, 6.0], "bonds_at_the_saddle": "C–H 1.61 Å", "log10_prefactor": 14.2}, {"step": "CHC(O)CHC(C)O* → CC(O)CHC(C)O* + H*", "rev-vdW-DF2": [-0.59, 0.54, 9.0, 9.8, 10.4], "r²SCAN+rVV10": [-0.66, 0.52, 9.1, 9.9, 10.4], "optB88-vdW": [-0.49, 0.62, 8.1, 9.0, 9.7], "RPBE": [-0.63, 0.51, 9.3, 10.0, 10.6], "bonds_at_the_saddle": "C–H 1.53 Å", "log10_prefactor": 14.5}, {"step": "CC(O)CHC(C)O* → CHC(C)O* + CCO*", "rev-vdW-DF2": [0.15, 1.38, 0.2, 2.7, 4.5], "r²SCAN+rVV10": [0.2, 1.6, -2.2, 0.8, 2.8], "optB88-vdW": [0.11, 1.29, 1.1, 3.5, 5.1], "RPBE": [-0.28, 1.0, 4.3, 6.1, 7.3], "bonds_at_the_saddle": "C–C 1.95 Å", "log10_prefactor": 14.8}, {"step": "CHC(C)O* → CCO* + CH*", "rev-vdW-DF2": [-0.44, 0.91, 4.3, 5.9, 7.1], "r²SCAN+rVV10": [-0.55, 0.96, 3.8, 5.5, 6.7], "optB88-vdW": [-0.31, 1.03, 3.0, 4.9, 6.2], "RPBE": [-0.28, 1.11, 2.2, 4.2, 5.6], "bonds_at_the_saddle": "C–C 1.88 Å", "log10_prefactor": 13.9}, {"step": "CCO* → CO* + C*", "times": "2", "rev-vdW-DF2": [-0.96, 0.45, 8.7, 9.5, 10.1], "r²SCAN+rVV10": [-1.08, 0.47, 8.5, 9.4, 10.0], "optB88-vdW": [-0.93, 0.45, 8.7, 9.5, 10.1], "RPBE": [-1.0, 0.44, 8.8, 9.6, 10.2], "bonds_at_the_saddle": "C–C 1.90 Å", "log10_prefactor": 13.5}, {"step": "RhO* → Rh(s) + O*, as at a kink, with no saddle by assumption", "reaction_energy_eV": {"rev-vdW-DF2": -0.24, "r²SCAN+rVV10": -0.18, "optB88-vdW": -0.24, "RPBE": -0.25}}, {"step": "CH* → C* + H*", "rev-vdW-DF2": [-0.16, 0.72, 6.8, 7.9, 8.7], "r²SCAN+rVV10": [-0.24, 0.72, 6.8, 7.9, 8.7], "optB88-vdW": [-0.09, 0.81, 5.8, 7.1, 8.0], "RPBE": [-0.11, 0.77, 6.2, 7.5, 8.3], "bonds_at_the_saddle": "C–H 1.37 Å", "log10_prefactor": 14.2}, {"step": "CO* + O* → CO2*", "times": "2", "rev-vdW-DF2": [0.62, 1.23, -1.0, 1.3, 2.9], "r²SCAN+rVV10": [0.47, 1.14, -0.1, 2.0, 3.5], "optB88-vdW": [0.7, 1.29, -1.7, 0.7, 2.4], "RPBE": [1.05, 1.63, -5.2, -2.2, -0.1], "bonds_at_the_saddle": "C–O 1.89 Å", "log10_prefactor": 12.1}, {"step": "CO2* → CO2(g)", "times": "2", "rev-vdW-DF2": [0.69, 0.69, 9.2, 10.5, 11.4], "r²SCAN+rVV10": [1.05, 1.05, 5.5, 7.4, 8.7], "optB88-vdW": [0.61, 0.61, 10.0, 11.2, 11.9], "RPBE": [-0.37, 0.0, 13.0, 13.1, 13.1], "log10_prefactor": 16.6}, {"step": "H* + O* → OH*", "times": "15", "rev-vdW-DF2": [-0.11, 0.82, 5.0, 6.4, 7.4], "r²SCAN+rVV10": [-0.13, 0.86, 4.5, 6.1, 7.1], "optB88-vdW": [-0.13, 0.88, 4.3, 5.9, 7.0], "RPBE": [-0.14, 0.95, 3.6, 5.3, 6.5], "bonds_at_the_saddle": "O–H 1.46 Å", "log10_prefactor": 13.6}, {"step": "2 OH* → H2O* + O*", "times": "15/2", "rev-vdW-DF2": [0.6, 0.68, 6.3, 7.4, 8.1], "r²SCAN+rVV10": [0.72, 0.75, 5.6, 6.7, 7.6], "optB88-vdW": [0.62, 0.68, 6.3, 7.3, 8.1], "RPBE": [0.54, 0.8, 5.0, 6.3, 7.2], "bonds_at_the_saddle": "O–H 1.30 Å, H–O 1.16 Å", "log10_prefactor": 13.3}, {"step": "H2O* → H2O(g)", "times": "15/2", "rev-vdW-DF2": [0.65, 0.65, 8.3, 9.4, 10.0], "r²SCAN+rVV10": [0.8, 0.8, 6.8, 8.1, 8.9], "optB88-vdW": [0.65, 0.65, 8.3, 9.3, 10.0], "RPBE": [0.23, 0.23, 12.8, 13.0, 13.1], "log10_prefactor": 15.1}]}, {"dose": "O2", "sum": "2 CCHCHC* + 67/4 O2(g) + 3 C* → 11 CO2(g) + 2 H2O(g) + 19/2 O*", "steps": [{"step": "O2(g) → O2*", "times": "67/4", "rev-vdW-DF2": [-2.22, 0.0, 5.2, 5.1, 5.1], "r²SCAN+rVV10": [-2.15, 0.0, 5.2, 5.1, 5.1], "optB88-vdW": [-2.24, 0.0, 5.2, 5.1, 5.1], "RPBE": [-1.64, 0.0, 5.2, 5.1, 5.1]}, {"step": "O2* → 2 O*", "times": "67/4", "rev-vdW-DF2": [-2.45, 0.23, 10.8, 11.2, 11.5], "r²SCAN+rVV10": [-2.6, 0.33, 9.7, 10.3, 10.7], "optB88-vdW": [-2.46, 0.2, 11.1, 11.4, 11.7], "RPBE": [-2.34, 0.22, 10.9, 11.3, 11.6], "bonds_at_the_saddle": "O–O 1.72 Å", "log10_prefactor": 13.2}, {"step": "CCHCHC* + O* → CCHCHCO*", "times": "2", "rev-vdW-DF2": [0.19, 1.17, 0.2, 2.3, 3.9], "r²SCAN+rVV10": [0.28, 1.21, -0.2, 2.1, 3.6], "optB88-vdW": [0.14, 1.19, 0.0, 2.2, 3.8], "RPBE": [0.21, 1.35, -1.7, 0.8, 2.6], "bonds_at_the_saddle": "C–O 1.86 Å", "log10_prefactor": 12.7}, {"step": "CCHCHCO* → CHCHC* + CO*", "times": "2", "rev-vdW-DF2": [-1.01, 0.23, 11.3, 11.8, 12.1], "r²SCAN+rVV10": [-1.1, 0.21, 11.5, 11.9, 12.2], "optB88-vdW": [-1.05, 0.22, 11.4, 11.8, 12.2], "RPBE": [-1.38, 0.0, 13.0, 13.1, 13.1], "bonds_at_the_saddle": "C–C 1.77 Å", "log10_prefactor": 13.8}, {"step": "CHCHC* + O* → CHCHCO*", "times": "2", "rev-vdW-DF2": [0.47, 1.35, -1.5, 0.9, 2.7], "r²SCAN+rVV10": [0.49, 1.38, -1.9, 0.7, 2.5], "optB88-vdW": [0.41, 1.37, -1.8, 0.7, 2.5], "RPBE": [0.44, 1.55, -3.6, -0.8, 1.2], "bonds_at_the_saddle": "C–O 1.95 Å", "log10_prefactor": 12.8}, {"step": "CHCHCO* → C2H2* + CO*", "times": "2", "rev-vdW-DF2": [-1.02, 0.44, 9.1, 9.8, 10.4], "r²SCAN+rVV10": [-1.07, 0.43, 9.2, 9.9, 10.5], "optB88-vdW": [-0.97, 0.51, 8.3, 9.2, 9.9], "RPBE": [-1.09, 0.49, 8.6, 9.4, 10.0], "bonds_at_the_saddle": "C–C 1.77 Å", "log10_prefactor": 13.7}, {"step": "C2H2* → CHC* + H*", "times": "2", "rev-vdW-DF2": [-0.43, 0.21, 12.4, 12.6, 12.7], "r²SCAN+rVV10": [-0.5, 0.18, 12.7, 12.8, 12.9], "optB88-vdW": [-0.37, 0.28, 11.5, 11.9, 12.1], "RPBE": [-0.44, 0.2, 12.4, 12.6, 12.7], "bonds_at_the_saddle": "C–H 1.55 Å", "log10_prefactor": 14.4}, {"step": "CHC* → C2* + H*", "times": "2", "rev-vdW-DF2": [0.39, 1.05, 3.4, 5.1, 6.4], "r²SCAN+rVV10": [0.32, 1.05, 3.4, 5.2, 6.4], "optB88-vdW": [0.44, 1.11, 2.7, 4.6, 5.9], "RPBE": [0.48, 1.13, 2.5, 4.5, 5.8], "bonds_at_the_saddle": "C–H 1.56 Å", "log10_prefactor": 14.4}, {"step": "C2* + O* → CCO*", "times": "2", "rev-vdW-DF2": [-0.06, 1.77, -6.2, -2.9, -0.6], "r²SCAN+rVV10": [0.02, 1.87, -7.2, -3.8, -1.3], "optB88-vdW": [-0.08, 1.73, -5.8, -2.6, -0.3], "RPBE": [-0.25, 1.9, -7.6, -4.1, -1.6], "bonds_at_the_saddle": "C–O 2.06 Å", "log10_prefactor": 12.7}, {"step": "CCO* → CO* + C*", "times": "2", "values": "as above"}, {"step": "C* + O* → CO*", "times": "5", "rev-vdW-DF2": [-0.45, 1.25, -0.7, 1.6, 3.3], "r²SCAN+rVV10": [-0.34, 1.33, -1.5, 1.0, 2.7], "optB88-vdW": [-0.59, 1.19, 0.0, 2.2, 3.7], "RPBE": [-0.75, 1.32, -1.4, 1.0, 2.8], "bonds_at_the_saddle": "C–O 2.04 Å", "log10_prefactor": 12.7}, {"step": "CO* + O* → CO2*", "times": "11", "values": "as above"}, {"step": "CO2* → CO2(g)", "times": "11", "values": "as above"}, {"step": "H* + O* → OH*", "times": "4", "values": "as above"}, {"step": "2 OH* → H2O* + O*", "times": "2", "values": "as above"}, {"step": "H2O* → H2O(g)", "times": "2", "values": "as above"}]}]}, "competing_reactions": {"fastest_steps_of_each_reactant_and_ligand": {"Rh(acac)(cod)*": [{"step": "Rh(acac)(cod)* → Rh(cyclo[CCH2CH2CHCHCH2CH2CH])(acac)* + H*", "values": "as above"}, {"step": "Rh(acac)(cod)* → Rh(cyclo[CH2CH2CHCHCH2CHCHCH])(acac)* + H*", "rev-vdW-DF2": [-0.77, 0.4, 10.0, 10.5, 10.9], "r²SCAN+rVV10": [-0.81, 0.38, 10.2, 10.7, 11.1], "optB88-vdW": [-0.8, 0.51, 8.9, 9.6, 10.2], "RPBE": [-0.84, 0.5, 8.9, 9.7, 10.2], "bonds_at_the_saddle": "C–H 1.46 Å", "log10_prefactor": 14.1}, {"step": "Rh(acac)(cod)* → Rh(cod)* + acac*", "rev-vdW-DF2": [-0.76, 0.23, 9.9, 10.3, 10.6], "r²SCAN+rVV10": [-0.7, 0.29, 9.2, 9.7, 10.1], "optB88-vdW": [-0.8, 0.22, 10.0, 10.4, 10.7], "RPBE": [-1.26, 0.25, 9.7, 10.1, 10.5], "bonds_at_the_saddle": "Rh–O 3.16 Å", "log10_prefactor": 12.3}, {"step": "Rh(acac)(cod)* → Rh(acac)(cod)(g)", "rev-vdW-DF2": [3.51, 3.51, -18.9, -12.2, -7.6], "r²SCAN+rVV10": [4.26, 4.26, -26.8, -18.8, -13.2], "optB88-vdW": [3.45, 3.45, -18.3, -11.7, -7.2], "RPBE": [0.16, 0.16, 13.0, 13.1, 13.1], "log10_prefactor": 18.6}], "O2*": [{"step": "O2* → 2 O*", "values": "as above"}, {"step": "O2* → O2(g)", "rev-vdW-DF2": [2.22, 2.22, -6.6, -2.6, 0.2], "r²SCAN+rVV10": [2.15, 2.15, -5.9, -2.0, 0.7], "optB88-vdW": [2.24, 2.24, -6.9, -2.8, 0.0], "RPBE": [1.64, 1.64, -0.4, 2.5, 4.5], "log10_prefactor": 16.9}], "acac*": [{"step": "acac* → CH3C(O)CHC(CH2)O* + H*", "values": "as above"}, {"step": "acac* + O* → CH3C(O)CHC(CH2)O* + OH*", "rev-vdW-DF2": [-0.33, 0.9, 3.1, 4.5, 5.5], "r²SCAN+rVV10": [-0.44, 0.91, 3.0, 4.4, 5.5], "optB88-vdW": [-0.28, 0.94, 2.7, 4.2, 5.2], "RPBE": [-0.1, 1.2, -0.2, 1.8, 3.3], "bonds_at_the_saddle": "C–H 1.47 Å, H–O 1.16 Å", "log10_prefactor": 12.4}], "cod*": [{"step": "cod* → cyclo[CH2CH2CHCHCH2CHCHCH]* + H*", "rev-vdW-DF2": [-0.4, 0.34, 10.2, 10.6, 10.9], "r²SCAN+rVV10": [-0.5, 0.29, 10.7, 11.0, 11.2], "optB88-vdW": [-0.35, 0.43, 9.2, 9.8, 10.2], "RPBE": [-0.14, 0.59, 7.5, 8.4, 9.0], "bonds_at_the_saddle": "C–H 1.37 Å", "log10_prefactor": 13.6}, {"step": "cod* → cyclo[CCH2CH2CHCHCH2CH2CH]* + H*", "rev-vdW-DF2": [-0.22, 0.4, 9.7, 10.2, 10.6], "r²SCAN+rVV10": [-0.31, 0.39, 9.8, 10.3, 10.6], "optB88-vdW": [-0.05, 0.56, 8.0, 8.8, 9.4], "RPBE": [0.02, 0.67, 6.9, 7.8, 8.5], "bonds_at_the_saddle": "C–H 1.57 Å", "log10_prefactor": 13.8}, {"step": "cod* + O* → cyclo[CCH2CH2CHCHCH2CH2CH]* + OH*", "rev-vdW-DF2": [-0.33, 1.13, 2.6, 4.4, 5.7], "r²SCAN+rVV10": [-0.44, 1.17, 2.2, 4.1, 5.4], "optB88-vdW": [-0.19, 1.2, 1.9, 3.8, 5.2], "RPBE": [-0.12, 1.48, -1.0, 1.4, 3.1], "bonds_at_the_saddle": "C–H 1.44 Å, H–O 1.25 Å", "log10_prefactor": 14.4}, {"step": "cod* → cod(g)", "rev-vdW-DF2": [2.73, 2.73, -10.5, -5.5, -2.0], "r²SCAN+rVV10": [3.17, 3.17, -15.2, -9.4, -5.3], "optB88-vdW": [2.69, 2.69, -10.1, -5.2, -1.7], "RPBE": [0.95, 0.95, 8.3, 10.1, 11.2], "log10_prefactor": 18.5}]}, "the_precursor_alone": {"about": "One dose and purge of the precursor on the clean face at 400 °C, in rev-vdW-DF2's simulation.", "gases_given_off_less_taken_up_per_nm2": {"H2(g)": 12, "CO(g)": 2.9, "Rh(acac)(cod)(g)": -1.4}, "left_on_each_nm2": {"CCHCC*": 2.7, "CCHC*": 1.1, "C*": 0.86, "C2*": 0.26, "CCHCHC*": 0.12}, "one_of_its_routes": "Rh(acac)(cod)(g) → Rh(s) + 2 CCHCC* + 2 CO(g) + 17/2 H2(g) + 3 C*", "steps": [{"step": "Rh(acac)(cod)(g) → Rh(acac)(cod)*", "values": "as above"}, {"step": "Rh(acac)(cod)* → Rh(cyclo[CCH2CH2CHCHCH2CH2CH])(acac)* + H*", "values": "as above"}, {"step": "Rh(cyclo[CCH2CH2CHCHCH2CH2CH])(acac)* → Rh(acac)* + cyclo[CCH2CH2CHCHCH2CH2CH]*", "values": "as above"}, {"step": "cyclo[CCH2CH2CHCHCH2CH2CH]* → cyclo[CCH2CH2CHCHCHCH2CH]* + H*", "values": "as above"}, {"step": "cyclo[CCH2CH2CHCHCHCH2CH]* → cyclo[CCCH2CH2CHCHCHCH2]* + H*", "values": "as above"}, {"step": "cyclo[CCCH2CH2CHCHCHCH2]* → cyclo[CCCH2CH2CCHCHCH2]* + H*", "values": "as above"}, {"step": "cyclo[CCCH2CH2CCHCHCH2]* → cyclo[CCCH2CHCCHCHCH2]* + H*", "values": "as above"}, {"step": "Rh(acac)* → Rh(CH3C(O)CHC(CH2)O)* + H*", "rev-vdW-DF2": [-0.56, 0.42, 9.5, 10.0, 10.4], "r²SCAN+rVV10": [-0.66, 0.42, 9.6, 10.1, 10.5], "optB88-vdW": [-0.5, 0.51, 8.6, 9.3, 9.8], "RPBE": [-0.29, 0.55, 8.2, 9.0, 9.5], "bonds_at_the_saddle": "C–H 1.44 Å", "log10_prefactor": 13.8}, {"step": "Rh(CH3C(O)CHC(CH2)O)* → Rh* + CH3C(O)CHC(CH2)O*", "rev-vdW-DF2": [0.36, 1.07, 2.0, 4.0, 5.3], "r²SCAN+rVV10": [0.38, 1.02, 2.5, 4.3, 5.7], "optB88-vdW": [0.37, 1.06, 2.1, 4.0, 5.4], "RPBE": [0.27, 1.01, 2.6, 4.5, 5.8], "bonds_at_the_saddle": "Rh–O 3.00 Å", "log10_prefactor": 13.3}, {"step": "cyclo[CCCH2CHCCHCHCH2]* → cyclo[CCCH2CHCCCHCH2]* + H*", "values": "as above"}, {"step": "cyclo[CCCH2CHCCCHCH2]* → CCHCH2CCCH2CHC*", "values": "as above"}, {"step": "CH3C(O)CHC(CH2)O* → CH2C(O)CHC(CH2)O* + H*", "values": "as above"}, {"step": "CH2C(O)CHC(CH2)O* → CH2C(O)CHC(CH)O* + H*", "values": "as above"}, {"step": "CCHCH2CCCH2CHC* → CCHCH2CCCHCHC* + H*", "values": "as above"}, {"step": "CH2C(O)CHC(CH)O* → CH2C(O)CHC(C)O* + H*", "values": "as above"}, {"step": "CCHCH2CCCHCHC* → CCH2CHC* + CCHCHC*", "values": "as above"}, {"step": "CH2C(O)CHC(C)O* → CHC(O)CHC(C)O* + H*", "values": "as above"}, {"step": "CHC(O)CHC(C)O* → CC(O)CHC(C)O* + H*", "values": "as above"}, {"step": "CC(O)CHC(C)O* → CHC(C)O* + CCO*", "values": "as above"}, {"step": "CCH2CHC* → CCHCHC* + H*", "values": "as above"}, {"step": "CHC(C)O* → CCO* + CH*", "values": "as above"}, {"step": "CCHCHC* → CCHCC* + H*", "times": "2", "rev-vdW-DF2": [0.57, 1.16, 3.1, 5.0, 6.3], "r²SCAN+rVV10": [0.58, 1.22, 2.5, 4.5, 5.9], "optB88-vdW": [0.7, 1.3, 1.6, 3.7, 5.2], "RPBE": [0.71, 1.31, 1.5, 3.6, 5.2], "bonds_at_the_saddle": "C–H 1.64 Å", "log10_prefactor": 15.2}, {"step": "CCO* → CO* + C*", "times": "2", "values": "as above"}, {"step": "CO* → CO(g)", "times": "2", "rev-vdW-DF2": [2.17, 2.17, -6.7, -2.8, -0.1], "r²SCAN+rVV10": [2.37, 2.37, -8.8, -4.5, -1.6], "optB88-vdW": [2.11, 2.11, -6.1, -2.3, 0.3], "RPBE": [1.76, 1.76, -2.3, 0.9, 3.0], "log10_prefactor": 16.3}, {"step": "CH* → C* + H*", "values": "as above"}, {"step": "2 H* → H2*, with no saddle by assumption", "times": "17/2", "note": "Many starts of H2* fell apart as they relaxed on the learned potential PET-MAD, so the simulation lets it split and rejoin with no saddle, beside any path that has one. DFT didn't test that.", "reaction_energy_eV": {"rev-vdW-DF2": 0.54, "r²SCAN+rVV10": 0.6, "optB88-vdW": 0.52, "RPBE": 0.48}}, {"step": "H2* → H2(g)", "times": "17/2", "rev-vdW-DF2": [0.59, 0.59, 8.3, 9.3, 10.0], "r²SCAN+rVV10": [0.75, 0.75, 6.5, 7.8, 8.7], "optB88-vdW": [0.52, 0.52, 9.0, 9.8, 10.4], "RPBE": [0.38, 0.38, 10.5, 11.1, 11.5], "log10_prefactor": 14.4}, {"step": "Rh* → Rh(s)", "reaction_energy_eV": {"rev-vdW-DF2": -0.4, "r²SCAN+rVV10": -0.39, "optB88-vdW": -0.38, "RPBE": -0.34}}]}, "by_thermodynamics": {"about": "Each reactant's most favourable overall reaction by itself or with the film, whatever its rate, among the calculated solids and this network's gases, by rev-vdW-DF2's free energy at 300 °C.", "Rh(acac)(cod)": {"reaction": "Rh(acac)(cod)(g) → Rh(s) + 29/4 C(s) + CO2(g) + 19/4 CH4(g)", "electronic energy, and free energy at 200, 300 and 400 °C with each gas at 1 bar, in eV": {"rev-vdW-DF2": [-4.42, -7.87, -8.51, -9.13], "r²SCAN+rVV10": [-4.42, -7.87, -8.51, -9.14], "optB88-vdW": [-4.48, -7.93, -8.57, -9.19], "RPBE": [-4.36, -7.81, -8.45, -9.07]}, "agreement": "The functionals agree on the sign at 300 °C, where they differ by up to 0.12 eV, or 1% of its mean size."}, "O2": {"reaction": "Rh(s) + O2(g) → RhO2(s)", "electronic energy, and free energy at 200, 300 and 400 °C with each gas at 1 bar, in eV": {"rev-vdW-DF2": [-2.83, -1.84, -1.65, -1.45], "r²SCAN+rVV10": [-3.03, -2.04, -1.85, -1.66], "optB88-vdW": [-3.05, -2.07, -1.87, -1.68], "RPBE": [-1.83, -0.85, -0.65, -0.46]}, "agreement": "The functionals agree on the sign at 300 °C, where they differ by up to 1.22 eV, or 81% of its mean size."}}, "decomposition_in_the_gas": {"method": "Single points in Gaussian bases in our DFT code, on PBE0-D3(BJ) structures, for the single steps that a search with the learned potential OrbMol-v2 found likeliest. Saddles have transition-state theory's rates, and bonds that break without one a ceiling, from rejoining at every collision. The rates are for 10 Pa of the vapour in 100 Pa of N2, and are forward ones alone, so less is lost where the products rejoin. Surfaces, chains and routes of several steps aren't counted, and can be far faster. Against 5 measured rates of silanes' and aluminium alkyls' eliminations at high pressure, the rates were off by a mean factor of 18.1 in ωB97M-V, 19.8 in PBE0-D3(BJ) and 86.0 in r²SCAN-D4. As free-energy barriers, in ωB97M-V, 8 differences between them of over 0.2 eV (0.68 on average) were 29% off, and 100% had the right sign. So ωB97M-V missed our pass mark (tenfold, with differences under 50% off and 85% right in sign). No transition metal's rate was checked, nor the slowing at low pressure. These rates aren't in the simulation.", "Rh(acac)(cod)": {"fastest_at_400_°C": "Rh(acac)(cod) → Rh(CH3)(cod) + CH3C(O)CHCO", "doubts": ["A cyclic diene can pass its hydrogens to the metal and on to another ligand, or lose them as H2, in several steps, which the total lacks."], "log10 of a ceiling on the calculated channels' forward rate per second at 200, 300 and 400 °C": {"ωB97M-V": [-12.1, -6.2, -2.0], "PBE0-D3(BJ)": [-12.2, -6.2, -2.1], "r²SCAN-D4": [-12.0, -6.1, -1.9], "ωB97M(2)": [-13.1, -7.0, -2.7], "CCSD(T)": [-12.6, -6.6, -2.4]}}, "O2": {"fastest_at_400_°C": "O2 → 2 O", "log10 of a ceiling on the calculated channels' forward rate per second at 200, 300 and 400 °C": {"ωB97M-V": [-48.3, -38.7, -32.0], "PBE0-D3(BJ)": [-49.1, -39.4, -32.5], "r²SCAN-D4": [-51.4, -41.2, -34.1], "ωB97M(2)": [-47.9, -38.4, -31.7], "CCSD(T)": [-45.8, -36.6, -30.2]}}}}, "simulated_growth": {"about": "Simulated every 25 °C. Growth is the metal's atoms a nm² in the last cycle, and counts from 0.15. It's unlimited, as in chemical vapour deposition, if it's over 30 or if a dose of the precursor by itself still deposits over a quarter as much after 200 to 1,900 s of it, on the shared steps, which lack any traps or routes that this cycle's add. That deposit may then still be changing, by tenfold or more. What one reactant deposits otherwise is named at about that share, and etching is a net loss of the metal. Such rates assume an endless supply of gas. Self-limited growth needn't be saturated, since the cycle may clear the residues that stop a reactant by itself. A window is where growth is self-limited, the metal's share of the deposit is within 9 at.% of the film's, the precursor doesn't go on depositing with its residues, and no foreign solid is named. One is named only if it's favoured at the end of every dose (in unlimited growth, of the precursor's), among the elements and the incomplete set of compounds, nearly all binary, that were calculated. The face also has to hold over one atom a nm² of each of its foreign elements, even if only in whole ligands, so a solid may be favoured within a window too. Of several, the one that gains most for each of its atoms is named, though another may be more stable. All four functionals put every checked deposition from a halide, a carbonyl or RuO4 too far uphill, by about half of its enthalpy's mean size, so a lack of growth, or etching, may be false even where they agree.", "doubt": "In the model all sites are alike, and each fragment and top has the best place that was found, so on this face every site can act as the step's edge, and the terraces have no paths of their own. As the precursor lands, a ligand already lets go of much of its hold on the metal, so its binding includes that, and its first barriers aren't those of the whole molecule. Whether a search finds such a form is partly chance, and can make similar precursors' binding differ by over 2 eV. The precursor's carbon has no sink in the model's main runs, so any that stays shuts the face, and limits the growth by assumption. A lack of deposition by the precursor alone, or a window's upper end, is therefore no sign that it's stable. In the other limit, if its carbon can also become graphite with no barrier, which may be too easy, the precursor alone first goes on depositing at 275 °C in rev-vdW-DF2. Only bare C atoms and chains become graphite, so any other fragments can jam the face, and delay that by over 100 K. RhO2 leaves as fast as its vapour pressure in the model allows at 350 to 425 °C in RPBE. That rate is an upper bound, and the pressure can be several powers of ten off, so any etching, onset or end of growth there is unsure. Up to 400 °C the film is etched as RhO2 in only some functionals (400 °C in RPBE), so that may be their error. At 400 °C that gas's vapour pressure is about 1e-16 Pa in rev-vdW-DF2, 1e-21 Pa in r²SCAN+rVV10, 1e-17 Pa in optB88-vdW and 1e-4 Pa in RPBE. In rev-vdW-DF2 at 75 to 100, 150 and 325 to 650 °C the cycles leave over 1.5 units of adsorbed oxide on each nm². It's crowded by its footprint, a rough rule on which the growth can depend strongly. Near or below the simulated amounts of O*, DFT's layers rebuild the face or react, so their saturation is unsure, and a real face may go on reacting.", "rev-vdW-DF2": {"outcomes": {"50 to 125 °C": "no growth of Rh, with solid RhO2 favoured", "150 °C": "self-limited growth", "175 to 200 °C": "no growth of Rh, with solid RhO2 favoured", "225 to 650 °C": "self-limited growth"}, "°C": [100, 150, 200, 250, 300, 350, 400], "Rh in a cycle": [0.011, 0.97, 0.027, 2.3, 2.2, 1.7, 1.6], "Rh from the precursor alone, with no sink for its carbon": [0, 0, 0, 0, 0, 0, 0], "Rh from the precursor alone, if its residues can form solids, and its carbon graphite, with no barrier": [0, 0, 0, 0, 3.1, 3.8, 12], "still_changing_in_the_last_cycle": "100 °C", "earlier_cycles_that_did_grow_where_the_last_doesn't,_if_ten_or_more": {"125 °C": 10}, "C left in broken ligands by its first dose": [18, 17, 17, 17, 16, 16, 16], "at_125_°C_where_the_cycles_give_no_growth": {"left_on_each_nm2": {"O*": 22, "CCHCH2CCCHCHC*": 2.2, "Rh(cyclo[CCH2CH2CHCHCH2CH2CH])*": 0.3, "RhO(cod)*": 0.13}, "most_limiting_step": "The face is still slowly filling with O, of which the doses remove less than they bring."}}, "r²SCAN+rVV10": {"outcomes": {"50 to 150 °C": "no growth of Rh, with solid Rh2O3 favoured", "175 to 650 °C": "self-limited growth"}, "°C": [100, 150, 200, 250, 300, 350, 400], "Rh in a cycle": [0, 0, 1.5, 2.0, 2.1, 2.2, 2.1], "Rh from the precursor alone, with no sink for its carbon": [0, 0, 0, 0, 0, 0, 0], "Rh from the precursor alone, if its residues can form solids, and its carbon graphite, with no barrier": [0, 0.012, 0, 0, 0, 2.5, 5.1], "still_changing_in_the_last_cycle": "100 °C", "C left in broken ligands by its first dose": [18, 18, 16, 16, 16, 16, 16], "at_150_°C_where_the_cycles_give_no_growth": {"left_on_each_nm2": {"O*": 22, "CCHCH2CCCHCHC*": 1.8, "Rh(cyclo[CCH2CH2CHCHCH2CH2CH])*": 0.75, "CH2CCCH*": 0.073}, "most_limiting_step": "Rh(cyclo[CCH2CH2CHCHCH2CH2CH])* → Rh* + cyclo[CCH2CH2CHCHCH2CH2CH]*, in the dose and purge of O2. Its barrier on the bare face is 1.50 eV. Made ten times faster both ways, it raises the growth a few cycles later from 0.0011 to 0.0078, the most of 2 tried that pile up no residue. Over the last 20 of 200 more cycles the mean growth is 0.0056 with that haste, and 0.0015 without. It makes a bare adatom, which real growth may not need."}}, "optB88-vdW": {"outcomes": {"50 to 175 °C": "no growth of Rh, with solid RhO2 favoured", "200 °C": "self-limited growth, with solid RhO2 favoured", "225 to 650 °C": "self-limited growth"}, "°C": [100, 150, 200, 250, 300, 350, 400], "Rh in a cycle": [0, 0, 1.2, 2.6, 2.5, 2.1, 1.9], "Rh from the precursor alone, with no sink for its carbon": [0, 0, 0, 0, 0, 0, 0], "Rh from the precursor alone, if its residues can form solids, and its carbon graphite, with no barrier": [0, 0, 0, 0.66, 2.9, 4.4, 6.0], "C left in broken ligands by its first dose": [18, 18, 18, 17, 17, 17, 16], "at_175_°C_where_the_cycles_give_no_growth": {"left_on_each_nm2": {"O*": 22, "RhO(acac)*": 1.0, "CCHCH2CCCHCHC*": 0.91, "RhO(cod)*": 0.24}, "most_limiting_step": "Rh(cyclo[CCH2CH2CHCHCH2CH2CH])* → Rh* + cyclo[CCH2CH2CHCHCH2CH2CH]*, in the dose and purge of O2. Its barrier on the bare face is 1.53 eV. Made ten times faster both ways, it raises the growth a few cycles later from 0.00025 to 0.0016, the most of 5 tried that pile up no residue. Over the last 20 of 200 more cycles the mean growth is 0.00061 with that haste, and 0.00013 without. It makes a bare adatom, which real growth may not need."}}, "RPBE": {"outcomes": {"50 to 250 °C": "no growth of Rh", "275 to 350 °C": "self-limited growth", "375 °C": "no growth of Rh", "400 to 650 °C": "etching"}, "°C": [100, 150, 200, 250, 300, 350, 400], "Rh in a cycle": [0.0053, 0.0066, 0.088, 0.13, 0.28, 0.27, -1.5], "Rh from the precursor alone, with no sink for its carbon": [0, 0, 0, 0, 0, 0, 0], "Rh from the precursor alone, if its residues can form solids, and its carbon graphite, with no barrier": [0, 0.0066, 0.0087, 0.011, 0.015, 0.019, 0.024], "C left in broken ligands by its first dose": [3.1, 1.9, 1.6, 1.1, 1.1, 1.1, 1.1], "at_250_°C_where_the_cycles_give_no_growth": {"left_on_each_nm2": {"RhO2*": 4.2, "O*": 0.2}, "most_limiting_step": "CO* → CO(g), in the dose and purge of Rh(acac)(cod). Its barrier on the bare face is 1.76 eV. Made ten times faster both ways, it raises the growth a few cycles later from 0.13 to 0.23, the most of 39 tried that pile up no residue. Over the last 20 of 200 more cycles the mean growth is 0.23 with that haste, and 0.13 without."}}, "rev-vdW-DF2, if every adsorbate crowds every other": {"50 to 125 °C": "no growth of Rh, with solid C favoured", "150 to 375 °C": "no growth of Rh, with solid RhO2 favoured", "400 to 650 °C": "self-limited growth"}}, "one_simulated_cycle": {"about": "Cycle 3 of rev-vdW-DF2's simulation at 300 °C, on each nm². Only the largest amounts are given.", "doses": [{"dose": "Rh(acac)(cod)", "gases_given_off_less_taken_up": {"H2O(g)": 11, "CO(g)": 7.6, "H2(g)": 5.3, "CO2(g)": 2.5, "Rh(acac)(cod)(g)": -2.2}, "left_after_its_purge": {"CCHCHC*": 2.5, "C*": 1.2, "CCHCC*": 0.32, "CCHCH2CCCHCHC*": 0.32, "CCHCHCCHCC*": 0.26, "CCHCHCCHCHC*": 0.2}}, {"dose": "O2", "gases_given_off_less_taken_up": {"O2(g)": -30, "CO2(g)": 18, "H2O(g)": 4.3, "CO(g)": 0.07, "H2(g)": 0.02}, "left_after_its_purge": {"O*": 18, "RhO2*": 0.93}}]}, "simulated_window_up_to_400_°C": {"rev-vdW-DF2": "150 and 225 to 400 °C", "r²SCAN+rVV10": "175 to 400 °C", "optB88-vdW": "225 to 400 °C", "RPBE": "275 to 350 °C", "agreement": "All have one, and share 275 to 350 °C.", "rev-vdW-DF2, if every adsorbate crowds every other": "400 °C", "what the precursor's own deposition leaves of each window if its carbon can also become graphite with no barrier": {"rev-vdW-DF2": "150 and 225 to 250 °C", "r²SCAN+rVV10": "175 to 325 °C", "optB88-vdW": "225 to 250 °C", "RPBE": "275 to 350 °C"}, "caveat": "Within rev-vdW-DF2's window, a long dose of the precursor by itself favours solid C. It might go on decomposing on that solid, which the model can't show, so a real window may end far lower.", "solids_within_a_cycle": "At 300 °C rev-vdW-DF2 favours solid C after Rh(acac)(cod), by 1.04 eV an atom; and RhO2 after O2, by 0.44 eV an atom. The model keeps such atoms on top, for another dose to remove, so a real film may be less pure, or that solid.", "self-limited growth, without the window's other conditions": {"rev-vdW-DF2": "150 and 225 to 400 °C", "r²SCAN+rVV10": "175 to 400 °C", "optB88-vdW": "200 to 400 °C", "RPBE": "275 to 350 °C"}}}